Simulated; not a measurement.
{"formula": "Ba2ZrTiN4", "space_group": "P4mm", "property": "electronic permittivity and Born charges", "method": {"name": "HSE06 perturbation theory, with the ions held, on the structure from r²SCAN", "program": "dft", "known_error": "In our tests of HSE06 on 19 crystals without moments, the electronic permittivity was typically 2% from the measured one, and at worst 35% too low."}, "notes": ["The indices and the reflectance, at normal incidence, hold well below the gap and above the vibrations, and the polarisability is by Clausius and Mossotti's relation. A single permittivity is a mean over directions, and the single index and the reflectance follow from the mean electronic permittivity. The principal indices are listed lowest first, and the birefringence is their spread.", "Tensors have x along a and y in the plane of a and b, and a Born tensor is that of the atom at its site's listed position, with a row for each direction of the field. An element's sites are numbered in the structure's order.", "The structure's stability wasn't tested in HSE06.", "The remaining notes are on the crystal's structure and ground state.", "The gap in r²SCAN is typically 20 to 30% too narrow, by our tests."], "caution": "Some of these results are doubtful; see the notes after them.", "values": {"electronic_permittivity": 6.47, "refractive_index": 2.54, "principal_refractive_indices": [2.505, 2.564, 2.564], "birefringence": 0.059, "reflectance_below_the_gap": 0.19, "electronic_polarisability_Å3_per_formula_unit": 21.1, "electronic_permittivity_tensor": [[6.57, 0, 0], [0, 6.57, 0], [0, 0, 6.27]], "born_charges_e": [{"site": "Ba1", "mean": 2.79, "tensor": [[2.72, 0, 0], [0, 2.72, 0], [0, 0, 2.94]]}, {"site": "Ba2", "mean": 2.85, "tensor": [[2.74, 0, 0], [0, 2.74, 0], [0, 0, 3.07]]}, {"site": "Zr", "mean": 4.09, "tensor": [[4.35, 0, 0], [0, 4.35, 0], [0, 0, 3.56]]}, {"site": "Ti", "mean": 4.07, "tensor": [[4.67, 0, 0], [0, 4.67, 0], [0, 0, 2.87]]}, {"site": "N1", "mean": -3.33, "tensor": [[-2.72, 0, 0], [0, -2.72, 0], [0, 0, -4.55]]}, {"site": "N2", "mean": -3.1, "tensor": [[-2.37, 0, 0], [0, -2.37, 0], [0, 0, -4.56]]}, {"site": "N3", "mean": -3.68, "tensor": [[-4.48, 0, 0], [0, -4.89, 0], [0, 0, -1.67]]}]}, "structure": {"cell": {"a": 4.066, "c": 8.283}, "sites": [["Ba", "1a", 0, 0, 0], ["Ba", "1b", 0.5, 0.5, 0.3191], ["Zr", "1a", 0, 0, 0.5948], ["Ti", "1b", 0.5, 0.5, 0.7635], ["N", "1a", 0, 0, 0.3531], ["N", "1b", 0.5, 0.5, 0.9816], ["N", "2c", 0.5, 0, 0.6924]], "relaxed_in": "r²SCAN", "starting_structure": "a calculated one from the Open Quantum Materials Database"}, "ground_state": {"method": "r²SCAN", "program": "dft", "energy_above_hull_meV_per_atom": 8, "magnetic_order": "none"}, "notes_on_the_results": {"notes": ["Those differ slightly, which adds to the error of any difference between the runs, and can by itself fail a check.", "The field's k-mesh was a little too coarse. So HSE06's response is corrected by two thirds of the change that r²SCAN shows from that mesh to a converged one, since HSE06's electronic permittivity changed by about that share in our tests. Uncorrected, the mean electronic permittivity is 6.36.", "Where the gap without exact exchange is narrow or closed, as it is here, HSE06's electronic permittivity can be far off."]}, "run_times": {"this_property": ["HSE06 single point (8 atoms, 64 k-points): 20 s on 16 vCPUs (Intel Xeon).", "HSE06 DFPT permittivity and Born charges with their ground state (8 atoms, 64 k-points): 3.4 min on 16 vCPUs (Intel Xeon).", "r²SCAN DFPT permittivity and Born charges with their ground state (8 atoms, 64 k-points): 46 s on 4 vCPUs (Intel Xeon).", "r²SCAN DFPT permittivity and Born charges with their ground state (8 atoms, 192 k-points, further k-points of its own for the field's response): 14 s on 16 vCPUs (AMD EPYC).", "Together these used 66 vCPU-minutes."]}}